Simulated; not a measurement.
{"formula": "SrSiO3", "space_group": "P-1", "property": "point defect", "of": {"defect": "interstitial O"}, "method": {"name": "DD-RSH-CAM supercell at one k-point, with the atoms held where r²SCAN left them after a search in PBEsol, and corrected for its size", "program": "VASP 6.6.1, with our DFT code for the band gap and the permittivities, and pydefect 0.10.1 for the correction", "known_error": "This sort of defect wasn't checked systematically, but donors' levels deeper than 0.1 eV were 0.4 eV from measured ones on average, and anion vacancies' 0.2 eV."}, "notes": ["Charges from +2 to −2 were calculated, in a supercell of 90 atoms whose images lie 11.0 Å apart. There, at one mean-value k-point, away from Γ, VASP relaxed 17 defect structures with PBEsol, and then, with r²SCAN, the best at each charge that the defect held. A relaxation stops, often at its first step in the second functional, once it is predicted to gain under 4 meV more in the first or 8 meV in the second, and that gain is counted. One that runs out of steps may have up to 50 meV left. The size correction (after Kumagai and Oba) uses a static permittivity of 7.7 to 8.3 by axis.", "VASP then ran DD-RSH-CAM on four of the defect's structures and on the perfect cell, with the atoms held. Those are the states that were stable in r²SCAN or might become so, and the hybrid hasn't tested any other charge. The valence-band top is the perfect cell's highest level, moved by r²SCAN's step from its k-point to the true top, and the gap of 8.6 eV is DD-RSH-CAM's by our DFT code. DD-RSH-CAM's share of exact exchange falls from 100% at short range to 37% at long range, which is the inverse of the crystal's electronic permittivity, and is half way between at 0.3 Å.", "Each charge's spin was chosen at a k-point that splits degenerate levels, and in PBEsol unless another came close there, so a higher one may be the true one. Only its likeliest places were calculated, so a lower one may have been missed. Only the nearest neighbours are listed, so longer bonds may be left out.", "The remaining notes are on the crystal's structure and ground state.", "A real form can lie above another if it is made at high pressure or temperature. DFT can also misrank two forms, as r²SCAN puts rutile above anatase, and hcp Co above bcc.", "The gap in r²SCAN is typically 20 to 30% too narrow, by our tests."], "caution": "Some of these results are doubtful; see the notes after them.", "values": {"host_band_gap_eV": 8.56, "stable_charges": [1, 0, -1, -2], "transition_levels": [{"charges": "+1/0", "above_valence_band_eV": 2.33, "below_conduction_band_eV": 6.22}, {"charges": "0/-1", "above_valence_band_eV": 4.5, "below_conduction_band_eV": 4.06}, {"charges": "-1/-2", "above_valence_band_eV": 5.06, "below_conduction_band_eV": 3.49}]}, "structure": {"cell": {"a": 6.944, "b": 6.957, "c": 9.705, "alpha": 69.54, "beta": 83.24, "gamma": 75.49}, "sites": [["Sr", "2i", 0.0789, 0.4124, 0.3373], ["Sr", "2i", 0.2402, 0.251, 0.9976], ["Sr", "2i", 0.4127, 0.7704, 0.349], ["Si", "2i", 0.0445, 0.0179, 0.7044], ["Si", "2i", 0.2691, 0.7698, 0.9786], ["Si", "2i", 0.3849, 0.6636, 0.7071], ["O", "2i", 0.0318, 0.7413, 0.3943], ["O", "2i", 0.1335, 0.6034, 0.0554], ["O", "2i", 0.1363, 0.1009, 0.2611], ["O", "2i", 0.1373, 0.9937, 0.862], ["O", "2i", 0.2342, 0.8939, 0.622], ["O", "2i", 0.2731, 0.4756, 0.7377], ["O", "2i", 0.3822, 0.8371, 0.0824], ["O", "2i", 0.4254, 0.3718, 0.4004], ["O", "2i", 0.4403, 0.6866, 0.8612]], "relaxed_in": "r²SCAN", "starting_structure": "a calculated one from the Materials Project"}, "ground_state": {"method": "r²SCAN", "program": "our DFT code", "energy_above_hull_meV_per_atom": 16, "magnetic_order": "none"}, "notes_on_the_results": {"notes": ["As the Fermi level rises through the gap, the defect's charge goes from +1 to 0, then −1, then −2. (+1/0) lies 2.33 eV above the valence-band top and 6.22 eV below the conduction-band bottom. (0/−1) lies 4.50 eV above the valence-band top and 4.06 eV below the conduction-band bottom. (−1/−2) lies 5.06 eV above the valence-band top and 3.49 eV below the conduction-band bottom.", "Counting from the valence-band top, the study from r²SCAN's energies, in HSE06's gap of 6.2 eV, has (+1/0) at 0.80 eV; (0/−1) at 2.71 eV; (−1/−2) at 3.16 eV. That puts (+1/0) 5.39 eV, (0/−1) 3.48 eV and (−1/−2) 3.03 eV below HSE06's conduction-band bottom.", "At a charge of −2, it has 1 Si at 1.72 Å and 2 Sr at 2.39 to 2.59 Å. At a charge of −1, with one unpaired electron and 80% of the atoms' spin on one O, it has 1 Si at 1.76 Å and 1 Sr at 2.60 Å. At a charge of 0, it has 1 O at 1.50 Å. At a charge of +1, with one unpaired electron and 72% of the atoms' spin on one O, it has 1 O at 1.36 Å.", "At a charge of +1, DD-RSH-CAM leaves a force of 3.0 eV/Å, net of any in the perfect cell, on an atom, so that state might gain up to some tenths of an eV by relaxing.", "In the study in r²SCAN, the last hole at a charge of +1 is bound hardly more deeply, if at all, than one that traps itself in the perfect crystal, which gains 0.95 eV with its self-interaction avoided. So it may belong or pass to the host, and that charge may not be stable. In our tests on nine oxides of Zn, Cd or main-group metals, DD-RSH-CAM's gap was always wider than the measured one, by 0.7 eV on average. So this gap may be too wide, and levels may lie nearer one edge or both than is given.", "The remaining notes are on the crystal's structure and ground state.", "The crystal lies 16 meV per atom above another structure of this formula, a measured one (COD 2006166) in space group C2/c."]}, "run_times": {"this_property": ["Our DFT code, r²SCAN DFPT permittivity and Born charges with their ground state (30 atoms, 24 k-points, further k-points of its own for the field's response): 28 s on 16 vCPUs (AMD EPYC).", "Our DFT code, RPA@r²SCAN dielectric matrix at one q-point with its ground state (30 atoms, 2 k-points, 1,773 empty bands, 150 eV screening cutoff): 1.7 min on 16 vCPUs (AMD EPYC).", "Our DFT code, DD-RSH-CAM single point (30 atoms, 18 k-points): 2.1 min on 16 vCPUs (AMD EPYC).", "Our DFT code, DD-RSH-CAM's screened stand-in single point with band energies (30 atoms, 18 k-points, bands at 3 k-points): 4.1 min on 16 vCPUs (AMD EPYC).", "Our DFT code, r²SCAN single point (30 atoms, 24 k-points): 8 s on 16 vCPUs (AMD EPYC).", "Our DFT code, HSE06 single point with band energies (30 atoms, 18 k-points, bands at 3 k-points): 2.3 min on 16 vCPUs (AMD EPYC).", "Our DFT code, r²SCAN single point with band energies (30 atoms, 60 k-points, bands at 4 k-points): 12 s on 16 vCPUs (AMD EPYC).", "Our DFT code, r²SCAN DFPT Γ-point phonons, permittivity and Born charges with their ground state (30 atoms, 24 k-points, further k-points of its own for the field's response): 94 s on 16 vCPUs (AMD EPYC).", "pydefect, finite-size charge corrections, 19 runs: 2 to 3 s each on 4 vCPUs, summing to 43 s.", "Its runs, timed or not, include those on the perfect crystal, and the semilocal search for the defect's structures."]}}